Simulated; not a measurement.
{"formula": "ScCd7", "space_group": "Cmcm", "property": "relaxed structure and formation energy", "method": {"name": "r²SCAN", "program": "dft", "known_error": "On alloys and other crystals with few anions or none in our tests, it missed measured formation enthalpies by 0.05 eV per atom and volumes by 1.5% on average. Its competing phases and elements may have used any of our builds. Put on one zero, their energies agreed within 0.13 meV per atom in nine of ten, but about one magnetic run in fifty ended in another state."}, "notes": ["A learned potential took the relaxation's first steps, and DFT finished it. No distortion of lower symmetry was looked for, except any that an order of spins or orbitals brings, so the crystal may be unstable against one.", "The hull is built from a list of measured and predicted phases of these elements, in the same method. Most of those were relaxed by a learned potential and then loosely by DFT, which in a few left the potential's cell as it was.", "In our tests the cohesive energies of 22 transition metals missed by 0.4 eV per atom on average, and a compound carries its elements' errors in proportion.", "The states at the Fermi level are averaged over about 0.1 eV.", "A label such as Cd1 counts that element's sites, in the structure's order.", "The formation energy is relative to hcp Sc (ferromagnetic in r²SCAN, unlike the real metal; the moments lower that metal by about 40 meV per Sc atom) and hcp Cd.", "Our list of phases has no other structure of this formula, so none was compared."], "structure": {"cell": {"a": 7.328, "b": 10.053, "c": 9.311}, "sites": [["Sc", "4c", 0, 0.0219, 0.25], ["Cd", "4c", 0, 0.5872, 0.25], ["Cd", "8e", 0.2899, 0, 0], ["Cd", "8f", 0, 0.209, 0.5179], ["Cd", "8g", 0.2019, 0.3005, 0.25]], "relaxed_in": "r²SCAN", "before_relaxation": {"source": "a calculated one from the Materials Project", "space_group": "Cmcm", "cell": {"a": 7.325, "b": 10.098, "c": 9.317}, "sites": [["Sc", "4c", 0, 0.0215, 0.25], ["Cd", "4c", 0, 0.5872, 0.25], ["Cd", "8e", 0.2902, 0, 0], ["Cd", "8f", 0, 0.2088, 0.5179], ["Cd", "8g", 0.2019, 0.3009, 0.25]]}}, "values": {"formation_energy_eV_per_atom": -0.13, "energy_above_hull_meV_per_atom": 0, "cohesive_energy_eV_per_atom": 1.57, "band_gap_eV": 0.0, "states_at_fermi_level_per_eV_per_atom": 0.42, "unenhanced_sommerfeld_coefficient_mJ_per_K2_per_mol_of_atoms": 0.98, "density_g_per_cm3": 8.06, "volume_Å3_per_atom": 21.43, "magnetic_order": "none", "dimensions_of_bonding": 3, "is_polar": false, "nearest_neighbours_Å": {"Cd–Cd": 2.92, "Sc–Cd": 3.12}, "neighbours": {"Sc": "12 Cd (4 at 3.12, 4 at 3.16 and 4 at 3.17 Å) [distorted cuboctahedron]", "Cd1": "10 Cd at 2.92 to 3.24 Å", "Cd2": "9 Cd at 2.92 to 3.31 Å and 2 Sc at 3.16 Å", "Cd3": "9 Cd at 2.98 to 3.31 Å and 2 Sc at 3.12 and 3.17 Å", "Cd4": "9 Cd at 2.96 to 3.24 Å and 2 Sc at 3.12 and 3.17 Å"}, "lowest_mixture_of_other_formulas": [{"formula": "ScCd3", "space_group": "P6_3/mmc", "share_of_atoms": 0.5, "formation_energy_eV_per_atom": -0.244, "structure_is_from": "the Materials Project"}, {"formula": "Cd", "share_of_atoms": 0.5}], "energy_above_that_mixture_meV_per_atom": -8}, "notes_on_the_results": {"notes": ["The relaxed crystal is itself among the listed phases, one from the Materials Project, and the Materials Project or the COD lists a sample in its space group.", "No lower state came from starting with parallel or opposed spins."]}, "run_times": {"relaxation_and_ground_state": ["r²SCAN single point, 4 runs (16 atoms): from 14 s (96 k-points, light settings) to 25 s (128 k-points, light settings) on 4 vCPUs (AMD EPYC), summing to 84 s.", "r²SCAN single point, 9 runs: from 12 s (16 atoms, 96 k-points, spin-polarised, light settings) to 40 s (32 atoms, 64 k-points, spin-polarised, light settings) on 16 vCPUs (AMD EPYC), summing to 3.0 min.", "r²SCAN relaxation, 2 runs (16 atoms): 18 s (100 k-points, 5 steps) and 28 s (288 k-points, 4 steps) on 16 vCPUs (AMD EPYC).", "r²SCAN single point with band energies (16 atoms, 144 k-points, bands at 147 k-points): 27 s on 16 vCPUs (AMD EPYC).", "Together these used 74 vCPU-minutes."]}}